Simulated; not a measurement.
{"material": "amorphous Zn₀.₆Zr₀.₄O₁.₄ on 4H-SiC", "family": "amorphous insulators on GaN and silicon carbide", "design": {"channel": "4H-SiC", "host": "Zn", "guest": "Zr", "share": 0.4, "nitrogen": 0}, "what": "one periodic stack of amorphous Zn₀.₆Zr₀.₄O₁.₄ and 4H-SiC(0001), with two interfaces", "formula": "Zn27Zr18C120H24O75Si120", "method": "Quenched from the melt with the learned potential PET-MAD, and partly relaxed in r²SCAN with the channel's inner planes held. The barriers use this stack's line-up, HSE06 edges for the channel, and dielectric-dependent PBE0 edges for the vibrating glass. The channel is two mirrored halves, whose backs are capped with hydrogen and face each other across a gap.", "check_against_measurements": {"summary": "Barriers for holes were compared with 18 photoemission values from three groups, mostly of simple oxides on GaN. A change of insulator within one group's values was 0.63 eV off, against 1.03 eV for predicting no change, but among the metal oxides alone it was hardly better than predicting no change. Barriers for electrons failed the same check (1.6 eV off, no better than no change), and oxynitrides, the interface's own dipole and the other properties are unchecked.", "properties": {"barrier for holes": {"bar": "missed, with an error in a change of 0.63 eV, where 0.5 was allowed and predicting no change gives 1.03", "least_change_taken_as_resolved": "0.65 eV"}}, "failed": {"barrier for electrons": "an error in a change of 1.63 eV, against a bar of 0.50 and 1.60 for predicting no change"}}, "known_limit": "Against 12 measured cases on GaN and SiC, ten of this method's conduction edges were within about 0.8 eV, as often high as low. MgO's was about 3 eV too low, and that of an oxide of Al and Ti 1.5 eV too high. So a change in the barrier for electrons between insulators was no better than predicting none.", "caveats": ["By our own rule, a cell is partly crystallised if its cations' strongest Bragg peak is over half a perfect crystal's. Glassy ones have 0.15 to 0.4 of it, and some lie between.", "The hybrid's gaps of these glasses can miss those of real films by about 2 eV either way. Silica's is 9.9 eV against a measured 8.9 (Afanas'ev and Stesmans, 2000), and MgO's barriers on GaN are 2.3 eV for holes and 0.1 for electrons, against a measured 1.2 and 2.8 (Supardan and colleagues, 2019)."], "quench_ps": 14.7, "partly_crystallised": false, "strongest_bragg_peak_of_the_cations": 0.212, "barriers_ev": {"electrons": -0.726, "holes": 2.174}, "r2scan_gap_at_one_k_point_ev": 1.895, "largest_force_left_ev_angstrom": 0.079, "structure_from_learned_potential": {"lattice_angstrom": [[9.228, 5.328, 0.0], [-9.228, 5.328, 0.0], [0.0, 0.0, 45.564]], "sites_fractional": [["Si", 0.9978, 0.4968, 0.6036], ["Si", 0.1664, 0.8311, 0.6016], ["Si", 0.0045, 0.0016, 0.6019], ["Si", 0.1665, 0.3312, 0.6018], ["Si", 0.3311, 0.6635, 0.6007], ["Si", 0.3348, 0.1635, 0.6011], ["Si", 0.4958, 0.4982, 0.6006], ["Si", 0.6688, 0.8298, 0.6012], ["Si", 0.4974, 0.9976, 0.6014], ["Si", 0.664, 0.3325, 0.6028], ["Si", 0.833, 0.6653, 0.602], ["Si", 0.8311, 0.1612, 0.6008], ["C", 0.1635, 0.663, 0.588], ["C", 0.3325, 0.997, 0.5871], ["C", 0.1688, 0.1665, 0.5879], ["C", 0.3305, 0.4976, 0.5872], ["C", 0.5005, 0.8317, 0.5881], ["C", 0.4996, 0.3322, 0.5878], ["C", 0.6661, 0.6632, 0.5875], ["C", 0.8353, 0.9974, 0.5874], ["C", 0.6648, 0.166, 0.5885], ["C", 0.8322, 0.4979, 0.5891], ["C", 0.9995, 0.8321, 0.5884], ["C", 0.999, 0.3313, 0.5884], ["Si", 0.1656, 0.6657, 0.5465], ["Si", 0.3331, 0.9994, 0.546], ["Si", 0.1668, 0.1666, 0.5463], ["Si", 0.3326, 0.4995, 0.546], ["Si", 0.5001, 0.8332, 0.5464], ["Si", 0.5002, 0.3331, 0.5463], ["Si", 0.6667, 0.6661, 0.5462], ["Si", 0.834, 0.9995, 0.5462], ["Si", 0.6661, 0.1669, 0.5465], ["Si", 0.8331, 0.4995, 0.5469], ["Si", 0.9997, 0.8331, 0.5465], ["Si", 0.0, 0.3334, 0.5466], ["C", 0.1667, 0.5, 0.5325], ["C", 0.3333, 0.8333, 0.5325], ["C", 0.1667, 1.0, 0.5325], ["C", 0.3333, 0.3333, 0.5325], ["C", 0.5, 0.6667, 0.5325], ["C", 0.5, 0.1667, 0.5325], ["C", 0.6667, 0.5, 0.5325], ["C", 0.8333, 0.8333, 0.5325], ["C", 0.6667, 1.0, 0.5325], ["C", 0.8333, 0.3333, 0.5325], ["C", 0.0, 0.6667, 0.5325], ["C", 0.0, 0.1667, 0.5325], ["Si", 0.1667, 0.5, 0.4909], ["Si", 0.3333, 0.8333, 0.4909], ["Si", 0.1667, 1.0, 0.4909], ["Si", 0.3333, 0.3333, 0.4909], ["Si", 0.5, 0.6667, 0.4909], ["Si", 0.5, 0.1667, 0.4909], ["Si", 0.6667, 0.5, 0.4909], ["Si", 0.8333, 0.8333, 0.4909], ["Si", 0.6667, 1.0, 0.4909], ["Si", 0.8333, 0.3333, 0.4909], ["Si", 0.0, 0.6667, 0.4909], ["Si", 0.0, 0.1667, 0.4909], ["C", 0.1667, 0.6667, 0.4771], ["C", 0.3333, 0.0, 0.4771], ["C", 0.1667, 0.1667, 0.4771], ["C", 0.3333, 0.5, 0.4771], ["C", 0.5, 0.8333, 0.4771], ["C", 0.5, 0.3333, 0.4771], ["C", 0.6667, 0.6667, 0.4771], ["C", 0.8333, 0.0, 0.4771], ["C", 0.6667, 0.1667, 0.4771], ["C", 0.8333, 0.5, 0.4771], ["C", 0.0, 0.8333, 0.4771], ["C", 0.0, 0.3333, 0.4771], ["Si", 0.1667, 0.6667, 0.4357], ["Si", 0.3333, 0.0, 0.4357], ["Si", 0.1667, 0.1667, 0.4357], ["Si", 0.3333, 0.5, 0.4357], ["Si", 0.5, 0.8333, 0.4357], ["Si", 0.5, 0.3333, 0.4357], ["Si", 0.6667, 0.6667, 0.4357], ["Si", 0.8333, 0.0, 0.4357], ["Si", 0.6667, 0.1667, 0.4357], ["Si", 0.8333, 0.5, 0.4357], ["Si", 0.0, 0.8333, 0.4357], ["Si", 0.0, 0.3333, 0.4357], ["C", 1.0, 0.5, 0.422], ["C", 0.1667, 0.8333, 0.422], ["C", 0.0, 0.0, 0.422], ["C", 0.1667, 0.3333, 0.422], ["C", 0.3333, 0.6667, 0.422], ["C", 0.3333, 0.1667, 0.422], ["C", 0.5, 0.5, 0.422], ["C", 0.6667, 0.8333, 0.422], ["C", 0.5, 1.0, 0.422], ["C", 0.6667, 0.3333, 0.422], ["C", 0.8333, 0.6667, 0.422], ["C", 0.8333, 0.1667, 0.422], ["Si", 1.0, 0.5, 0.3804], ["Si", 0.1667, 0.8333, 0.3804], ["Si", 0.0, 0.0, 0.3804], ["Si", 0.1667, 0.3333, 0.3804], ["Si", 0.3333, 0.6667, 0.3804], ["Si", 0.3333, 0.1667, 0.3804], ["Si", 0.5, 0.5, 0.3804], ["Si", 0.6667, 0.8333, 0.3804], ["Si", 0.5, 1.0, 0.3804], ["Si", 0.6667, 0.3333, 0.3804], ["Si", 0.8333, 0.6667, 0.3804], ["Si", 0.8333, 0.1667, 0.3804], ["C", 0.1667, 0.6667, 0.3666], ["C", 0.3333, 0.0, 0.3666], ["C", 0.1667, 0.1667, 0.3666], ["C", 0.3333, 0.5, 0.3666], ["C", 0.5, 0.8333, 0.3666], ["C", 0.5, 0.3333, 0.3666], ["C", 0.6667, 0.6667, 0.3666], ["C", 0.8333, 0.0, 0.3666], ["C", 0.6667, 0.1667, 0.3666], ["C", 0.8333, 0.5, 0.3666], ["C", 0.0, 0.8333, 0.3666], ["C", 0.0, 0.3333, 0.3666], ["H", 0.1667, 0.6667, 0.3431], ["H", 0.3333, 0.0, 0.3431], ["H", 0.1667, 0.1667, 0.3431], ["H", 0.3333, 0.5, 0.3431], ["H", 0.5, 0.8333, 0.3431], ["H", 0.5, 0.3333, 0.3431], ["H", 0.6667, 0.6667, 0.3431], ["H", 0.8333, 0.0, 0.3431], ["H", 0.6667, 0.1667, 0.3431], ["H", 0.8333, 0.5, 0.3431], ["H", 0.0, 0.8333, 0.3431], ["H", 0.0, 0.3333, 0.3431], ["Si", 0.9997, 0.5034, 0.0001], ["Si", 0.1707, 0.8416, 0.9997], ["Si", 0.0021, 0.0065, 0.9996], ["Si", 0.1658, 0.3367, 0.9999], ["Si", 0.3361, 0.6689, 0.0006], ["Si", 0.3354, 0.1705, 0.9989], ["Si", 0.5035, 0.5041, 0.999], ["Si", 0.6686, 0.8356, 0.0001], ["Si", 0.5016, 0.0013, 0.9998], ["Si", 0.6675, 0.3368, 0.9997], ["Si", 0.8341, 0.6697, 0.0001], ["Si", 0.8341, 0.1718, 0.9988], ["C", 0.1679, 0.671, 0.0133], ["C", 0.3365, 0.0049, 0.0136], ["C", 0.1685, 0.1704, 0.0134], ["C", 0.3341, 0.5013, 0.0135], ["C", 0.5022, 0.8355, 0.014], ["C", 0.5009, 0.3356, 0.0133], ["C", 0.6688, 0.67, 0.0139], ["C", 0.8347, 0.0048, 0.0131], ["C", 0.6676, 0.1693, 0.0133], ["C", 0.8337, 0.5032, 0.0138], ["C", 0.0015, 0.8381, 0.0132], ["C", 0.9997, 0.3363, 0.0135], ["Si", 0.1668, 0.6674, 0.055], ["Si", 0.334, 0.0011, 0.0551], ["Si", 0.1671, 0.1673, 0.055], ["Si", 0.3334, 0.4999, 0.055], ["Si", 0.5005, 0.8337, 0.0553], ["Si", 0.4999, 0.3335, 0.0548], ["Si", 0.6668, 0.667, 0.0552], ["Si", 0.8336, 0.001, 0.0549], ["Si", 0.6669, 0.1671, 0.0549], ["Si", 0.8331, 0.5005, 0.0552], ["Si", 0.0002, 0.8342, 0.055], ["Si", 0.9998, 0.3337, 0.0551], ["C", 0.1667, 0.5, 0.069], ["C", 0.3333, 0.8333, 0.069], ["C", 0.1667, 1.0, 0.069], ["C", 0.3333, 0.3333, 0.069], ["C", 0.5, 0.6667, 0.069], ["C", 0.5, 0.1667, 0.069], ["C", 0.6667, 0.5, 0.069], ["C", 0.8333, 0.8333, 0.069], ["C", 0.6667, 1.0, 0.069], ["C", 0.8333, 0.3333, 0.069], ["C", 0.0, 0.6667, 0.069], ["C", 0.0, 0.1667, 0.069], ["Si", 0.1667, 0.5, 0.1105], ["Si", 0.3333, 0.8333, 0.1105], ["Si", 0.1667, 1.0, 0.1105], ["Si", 0.3333, 0.3333, 0.1105], ["Si", 0.5, 0.6667, 0.1105], ["Si", 0.5, 0.1667, 0.1105], ["Si", 0.6667, 0.5, 0.1105], ["Si", 0.8333, 0.8333, 0.1105], ["Si", 0.6667, 1.0, 0.1105], ["Si", 0.8333, 0.3333, 0.1105], ["Si", 0.0, 0.6667, 0.1105], ["Si", 0.0, 0.1667, 0.1105], ["C", 0.1667, 0.6667, 0.1244], ["C", 0.3333, 0.0, 0.1244], ["C", 0.1667, 0.1667, 0.1244], ["C", 0.3333, 0.5, 0.1244], ["C", 0.5, 0.8333, 0.1244], ["C", 0.5, 0.3333, 0.1244], ["C", 0.6667, 0.6667, 0.1244], ["C", 0.8333, 0.0, 0.1244], ["C", 0.6667, 0.1667, 0.1244], ["C", 0.8333, 0.5, 0.1244], ["C", 0.0, 0.8333, 0.1244], ["C", 0.0, 0.3333, 0.1244], ["Si", 0.1667, 0.6667, 0.1658], ["Si", 0.3333, 0.0, 0.1658], ["Si", 0.1667, 0.1667, 0.1658], ["Si", 0.3333, 0.5, 0.1658], ["Si", 0.5, 0.8333, 0.1658], ["Si", 0.5, 0.3333, 0.1658], ["Si", 0.6667, 0.6667, 0.1658], ["Si", 0.8333, 0.0, 0.1658], ["Si", 0.6667, 0.1667, 0.1658], ["Si", 0.8333, 0.5, 0.1658], ["Si", 0.0, 0.8333, 0.1658], ["Si", 0.0, 0.3333, 0.1658], ["C", 1.0, 0.5, 0.1795], ["C", 0.1667, 0.8333, 0.1795], ["C", 0.0, 0.0, 0.1795], ["C", 0.1667, 0.3333, 0.1795], ["C", 0.3333, 0.6667, 0.1795], ["C", 0.3333, 0.1667, 0.1795], ["C", 0.5, 0.5, 0.1795], ["C", 0.6667, 0.8333, 0.1795], ["C", 0.5, 1.0, 0.1795], ["C", 0.6667, 0.3333, 0.1795], ["C", 0.8333, 0.6667, 0.1795], ["C", 0.8333, 0.1667, 0.1795], ["Si", 1.0, 0.5, 0.221], ["Si", 0.1667, 0.8333, 0.221], ["Si", 0.0, 0.0, 0.221], ["Si", 0.1667, 0.3333, 0.221], ["Si", 0.3333, 0.6667, 0.221], ["Si", 0.3333, 0.1667, 0.221], ["Si", 0.5, 0.5, 0.221], ["Si", 0.6667, 0.8333, 0.221], ["Si", 0.5, 1.0, 0.221], ["Si", 0.6667, 0.3333, 0.221], ["Si", 0.8333, 0.6667, 0.221], ["Si", 0.8333, 0.1667, 0.221], ["C", 0.1667, 0.6667, 0.2349], ["C", 0.3333, 0.0, 0.2349], ["C", 0.1667, 0.1667, 0.2349], ["C", 0.3333, 0.5, 0.2349], ["C", 0.5, 0.8333, 0.2349], ["C", 0.5, 0.3333, 0.2349], ["C", 0.6667, 0.6667, 0.2349], ["C", 0.8333, 0.0, 0.2349], ["C", 0.6667, 0.1667, 0.2349], ["C", 0.8333, 0.5, 0.2349], ["C", 0.0, 0.8333, 0.2349], ["C", 0.0, 0.3333, 0.2349], ["H", 0.1667, 0.6667, 0.2584], ["H", 0.3333, 0.0, 0.2584], ["H", 0.1667, 0.1667, 0.2584], ["H", 0.3333, 0.5, 0.2584], ["H", 0.5, 0.8333, 0.2584], ["H", 0.5, 0.3333, 0.2584], ["H", 0.6667, 0.6667, 0.2584], ["H", 0.8333, 0.0, 0.2584], ["H", 0.6667, 0.1667, 0.2584], ["H", 0.8333, 0.5, 0.2584], ["H", 0.0, 0.8333, 0.2584], ["H", 0.0, 0.3333, 0.2584], ["Zn", 0.0912, 0.7695, 0.7182], ["Zr", 0.4411, 0.8676, 0.7644], ["O", 0.8059, 0.2528, 0.8569], ["O", 0.9027, 0.12, 0.7416], ["O", 0.4854, 0.4988, 0.6364], ["O", 0.9997, 0.0113, 0.9632], ["O", 0.5075, 0.5062, 0.9639], ["O", 0.4932, 0.9952, 0.6378], ["O", 0.1555, 0.3307, 0.9637], ["O", 0.4876, 0.9536, 0.8453], ["O", 0.3283, 0.1689, 0.9627], ["Zn", 0.4303, 0.9698, 0.8871], ["O", 0.838, 0.4589, 0.902], ["Zr", 0.9658, 0.397, 0.781], ["O", 0.0331, 0.8854, 0.6932], ["O", 0.6731, 0.8348, 0.9639], ["Zr", 0.9768, 0.2446, 0.8408], ["O", 0.8267, 0.1489, 0.6364], ["O", 0.9459, 0.3267, 0.6957], ["O", 0.5043, 0.8527, 0.9025], ["O", 0.042, 0.9023, 0.7571], ["O", 0.3248, 0.749, 0.8003], ["Zn", 0.7685, 0.0204, 0.7766], ["O", 0.385, 0.257, 0.6876], ["O", 0.9686, 0.6463, 0.8524], ["Zr", 0.8058, 0.7215, 0.8517], ["O", 0.0466, 0.3449, 0.8941], ["Zn", 0.5022, 0.826, 0.9433], ["Zr", 0.5171, 0.1809, 0.6721], ["O", 0.3391, 0.6753, 0.9647], ["Zr", 0.5871, 0.6479, 0.7801], ["Zr", 0.317, 0.8122, 0.6651], ["Zn", 0.5628, 0.2623, 0.759], ["O", 0.9906, 0.4822, 0.6396], ["O", 0.7867, 0.9055, 0.6927], ["Zn", 0.7162, 0.5051, 0.7236], ["O", 0.2544, 0.8136, 0.7447], ["O", 0.3294, 0.9938, 0.6847], ["Zn", 0.33, 0.4973, 0.6595], ["Zr", 0.1321, 0.7, 0.8221], ["O", 0.304, 0.4788, 0.702], ["O", 0.5078, 0.9973, 0.9638], ["O", 0.9097, 0.5867, 0.7149], ["O", 0.2432, 0.6594, 0.8542], ["O", 0.4547, 0.549, 0.8142], ["O", 0.5785, 0.1705, 0.9041], ["Zn", 0.2233, 0.9565, 0.7742], ["O", 0.7377, 0.7266, 0.8997], ["O", 0.0221, 0.0077, 0.6383], ["O", 0.3266, 0.6596, 0.6368], ["O", 0.3745, 0.4511, 0.9062], ["Zr", 0.4523, 0.7575, 0.8362], ["O", 0.1675, 0.3313, 0.6383], ["Zn", 0.3422, 0.358, 0.9447], ["O", 0.1749, 0.8311, 0.6372], ["Zr", 0.19, 0.0734, 0.6719], ["Zr", 0.5975, 0.7442, 0.7101], ["O", 0.3399, 0.1543, 0.6368], ["O", 0.7707, 0.3047, 0.7616], ["Zr", 0.9446, 0.9665, 0.7249], ["Zr", 0.84, 0.8365, 0.9361], ["O", 0.6518, 0.1061, 0.6848], ["O", 0.6372, 0.7748, 0.8524], ["O", 0.16, 0.1726, 0.9168], ["Zn", 0.8602, 0.8398, 0.6585], ["O", 0.9946, 0.6044, 0.7865], ["Zr", 0.1988, 0.0085, 0.929], ["O", 0.1803, 0.8553, 0.9637], ["O", 0.7483, 0.7805, 0.7462], ["O", 0.7603, 0.6754, 0.8053], ["O", 0.8998, 0.1835, 0.8006], ["O", 0.4364, 0.072, 0.7773], ["O", 0.9983, 0.51, 0.964], ["O", 0.6154, 0.5738, 0.695], ["O", 0.174, 0.664, 0.6929], ["O", 0.051, 0.4415, 0.824], ["Zn", 0.4217, 0.0611, 0.8224], ["O", 0.8294, 0.6643, 0.6385], ["Zn", 0.8327, 0.5055, 0.9428], ["Zr", 0.7612, 0.1947, 0.7211], ["O", 0.8374, 0.1816, 0.9622], ["Zn", 0.9702, 0.5254, 0.6806], ["Zn", 0.5613, 0.5596, 0.8976], ["O", 0.0119, 0.8577, 0.9165], ["Zn", 0.9097, 0.7253, 0.7767], ["O", 0.6826, 0.83, 0.6369], ["Zn", 0.6883, 0.8979, 0.8873], ["Zn", 0.2331, 0.3167, 0.8826], ["Zn", 0.2506, 0.6073, 0.7268], ["Zn", 0.6687, 0.9771, 0.6583], ["O", 0.1536, 0.2167, 0.848], ["O", 0.6242, 0.9994, 0.7426], ["O", 0.113, 0.4402, 0.7512], ["Zn", 0.1737, 0.676, 0.9488], ["O", 0.6771, 0.3399, 0.9638], ["Zr", 0.0433, 0.5417, 0.883], ["O", 0.1048, 0.1487, 0.7032], ["O", 0.8451, 0.0198, 0.9133], ["O", 0.6501, 0.3352, 0.6398], ["Zr", 0.6733, 0.3138, 0.8731], ["Zn", 0.6506, 0.5155, 0.6565], ["Zn", 0.9875, 0.301, 0.6556], ["O", 0.5512, 0.4492, 0.7536], ["O", 0.4545, 0.6862, 0.7468], ["Zn", 0.1047, 0.3181, 0.7174], ["O", 0.9473, 0.9204, 0.8508], ["O", 0.8339, 0.6717, 0.9636], ["Zn", 0.4261, 0.4023, 0.7158], ["O", 0.6411, 0.4954, 0.8646], ["O", 0.6012, 0.8444, 0.7938], ["O", 0.5114, 0.2493, 0.8385], ["O", 0.4849, 0.8043, 0.6862], ["O", 0.2775, 0.0174, 0.8878], ["Zn", 0.4882, 0.411, 0.8329], ["Zr", 0.9981, 0.2075, 0.9307], ["Zn", 0.6473, 0.1682, 0.9429], ["O", 0.1531, 0.687, 0.9091], ["O", 0.2004, 0.9192, 0.8184], ["O", 0.6243, 0.2884, 0.7138], ["Zn", 0.1505, 0.0198, 0.8565]]}, "structure_after_r2scan": {"lattice_angstrom": [[9.228, 5.328, 0.0], [-9.228, 5.328, 0.0], [0.0, 0.0, 45.564]], "sites_fractional": [["Si", 0.9974, 0.4963, 0.6034], ["Si", 0.166, 0.8302, 0.6015], ["Si", 0.0039, 0.0007, 0.6018], ["Si", 0.1659, 0.3303, 0.6016], ["Si", 0.3308, 0.6628, 0.6006], ["Si", 0.3343, 0.1627, 0.6012], ["Si", 0.4956, 0.4974, 0.6005], ["Si", 0.6682, 0.8292, 0.6011], ["Si", 0.4971, 0.9968, 0.6012], ["Si", 0.6636, 0.3316, 0.6026], ["Si", 0.8329, 0.6649, 0.6019], ["Si", 0.8304, 0.1603, 0.6009], ["C", 0.1634, 0.6624, 0.588], ["C", 0.3321, 0.9965, 0.5871], ["C", 0.1684, 0.1658, 0.588], ["C", 0.3303, 0.497, 0.5872], ["C", 0.5001, 0.831, 0.5881], ["C", 0.4992, 0.3315, 0.5878], ["C", 0.6657, 0.6627, 0.5875], ["C", 0.8349, 0.9968, 0.5874], ["C", 0.6645, 0.1652, 0.5885], ["C", 0.8319, 0.4973, 0.5891], ["C", 0.9994, 0.8316, 0.5884], ["C", 0.9983, 0.3304, 0.5885], ["Si", 0.1656, 0.6655, 0.5465], ["Si", 0.3331, 0.9992, 0.5461], ["Si", 0.1669, 0.1665, 0.5463], ["Si", 0.3325, 0.4993, 0.546], ["Si", 0.5, 0.833, 0.5464], ["Si", 0.5001, 0.3329, 0.5463], ["Si", 0.6667, 0.666, 0.5462], ["Si", 0.834, 0.9993, 0.5462], ["Si", 0.666, 0.1667, 0.5465], ["Si", 0.833, 0.4994, 0.5468], ["Si", 0.9997, 0.833, 0.5465], ["Si", 0.9999, 0.3332, 0.5466], ["C", 0.1667, 0.5, 0.5325], ["C", 0.3333, 0.8333, 0.5325], ["C", 0.1667, 1.0, 0.5325], ["C", 0.3333, 0.3333, 0.5325], ["C", 0.5, 0.6667, 0.5325], ["C", 0.5, 0.1667, 0.5325], ["C", 0.6667, 0.5, 0.5325], ["C", 0.8333, 0.8333, 0.5325], ["C", 0.6667, 1.0, 0.5325], ["C", 0.8333, 0.3333, 0.5325], ["C", 0.0, 0.6667, 0.5325], ["C", 0.0, 0.1667, 0.5325], ["Si", 0.1667, 0.5, 0.4909], ["Si", 0.3333, 0.8333, 0.4909], ["Si", 0.1667, 1.0, 0.4909], ["Si", 0.3333, 0.3333, 0.4909], ["Si", 0.5, 0.6667, 0.4909], ["Si", 0.5, 0.1667, 0.4909], ["Si", 0.6667, 0.5, 0.4909], ["Si", 0.8333, 0.8333, 0.4909], ["Si", 0.6667, 1.0, 0.4909], ["Si", 0.8333, 0.3333, 0.4909], ["Si", 0.0, 0.6667, 0.4909], ["Si", 0.0, 0.1667, 0.4909], ["C", 0.1667, 0.6667, 0.4771], ["C", 0.3333, 0.0, 0.4771], ["C", 0.1667, 0.1667, 0.4771], ["C", 0.3333, 0.5, 0.4771], ["C", 0.5, 0.8333, 0.4771], ["C", 0.5, 0.3333, 0.4771], ["C", 0.6667, 0.6667, 0.4771], ["C", 0.8333, 0.0, 0.4771], ["C", 0.6667, 0.1667, 0.4771], ["C", 0.8333, 0.5, 0.4771], ["C", 0.0, 0.8333, 0.4771], ["C", 0.0, 0.3333, 0.4771], ["Si", 0.1667, 0.6667, 0.4357], ["Si", 0.3333, 0.0, 0.4357], ["Si", 0.1667, 0.1667, 0.4357], ["Si", 0.3333, 0.5, 0.4357], ["Si", 0.5, 0.8333, 0.4357], ["Si", 0.5, 0.3333, 0.4357], ["Si", 0.6667, 0.6667, 0.4357], ["Si", 0.8333, 0.0, 0.4357], ["Si", 0.6667, 0.1667, 0.4357], ["Si", 0.8333, 0.5, 0.4357], ["Si", 0.0, 0.8333, 0.4357], ["Si", 0.0, 0.3333, 0.4357], ["C", 1.0, 0.5, 0.422], ["C", 0.1667, 0.8333, 0.422], ["C", 0.0, 0.0, 0.422], ["C", 0.1667, 0.3333, 0.422], ["C", 0.3333, 0.6667, 0.422], ["C", 0.3333, 0.1667, 0.422], ["C", 0.5, 0.5, 0.422], ["C", 0.6667, 0.8333, 0.422], ["C", 0.5, 1.0, 0.422], ["C", 0.6667, 0.3333, 0.422], ["C", 0.8333, 0.6667, 0.422], ["C", 0.8333, 0.1667, 0.422], ["Si", 1.0, 0.5, 0.3804], ["Si", 0.1667, 0.8333, 0.3804], ["Si", 0.0, 0.0, 0.3804], ["Si", 0.1667, 0.3333, 0.3804], ["Si", 0.3333, 0.6667, 0.3804], ["Si", 0.3333, 0.1667, 0.3804], ["Si", 0.5, 0.5, 0.3804], ["Si", 0.6667, 0.8333, 0.3804], ["Si", 0.5, 1.0, 0.3804], ["Si", 0.6667, 0.3333, 0.3804], ["Si", 0.8333, 0.6667, 0.3804], ["Si", 0.8333, 0.1667, 0.3804], ["C", 0.1667, 0.6667, 0.3666], ["C", 0.3333, 0.0, 0.3666], ["C", 0.1667, 0.1667, 0.3666], ["C", 0.3333, 0.5, 0.3666], ["C", 0.5, 0.8333, 0.3666], ["C", 0.5, 0.3333, 0.3666], ["C", 0.6667, 0.6667, 0.3666], ["C", 0.8333, 0.0, 0.3666], ["C", 0.6667, 0.1667, 0.3666], ["C", 0.8333, 0.5, 0.3666], ["C", 0.0, 0.8333, 0.3666], ["C", 0.0, 0.3333, 0.3666], ["H", 0.1667, 0.6667, 0.3431], ["H", 0.3333, 0.0, 0.3431], ["H", 0.1667, 0.1667, 0.3431], ["H", 0.3333, 0.5, 0.3431], ["H", 0.5, 0.8333, 0.3431], ["H", 0.5, 0.3333, 0.3431], ["H", 0.6667, 0.6667, 0.3431], ["H", 0.8333, 0.0, 0.3431], ["H", 0.6667, 0.1667, 0.3431], ["H", 0.8333, 0.5, 0.3431], ["H", 0.0, 0.8333, 0.3431], ["H", 0.0, 0.3333, 0.3431], ["Si", 0.9987, 0.5018, 0.0002], ["Si", 0.1695, 0.8398, 0.0], ["Si", 0.001, 0.0045, 0.9999], ["Si", 0.165, 0.335, 0.9999], ["Si", 0.335, 0.6674, 0.0005], ["Si", 0.334, 0.1685, 0.9993], ["Si", 0.5029, 0.5032, 0.9991], ["Si", 0.6676, 0.8344, 0.0003], ["Si", 0.5005, 0.0001, 0.9998], ["Si", 0.6659, 0.335, 0.9998], ["Si", 0.8331, 0.6686, 0.0006], ["Si", 0.8335, 0.1704, 0.9991], ["C", 0.1672, 0.6696, 0.0133], ["C", 0.3357, 0.0034, 0.0136], ["C", 0.1675, 0.169, 0.0135], ["C", 0.3334, 0.5002, 0.0134], ["C", 0.5012, 0.8344, 0.0139], ["C", 0.4999, 0.3345, 0.0133], ["C", 0.6679, 0.669, 0.0141], ["C", 0.8339, 0.0035, 0.0132], ["C", 0.6668, 0.168, 0.0132], ["C", 0.8326, 0.5017, 0.0138], ["C", 0.0008, 0.8367, 0.0133], ["C", 0.9993, 0.3353, 0.0135], ["Si", 0.1666, 0.6671, 0.055], ["Si", 0.334, 0.0008, 0.0551], ["Si", 0.1669, 0.1671, 0.055], ["Si", 0.3333, 0.4997, 0.055], ["Si", 0.5003, 0.8334, 0.0552], ["Si", 0.4997, 0.3332, 0.0548], ["Si", 0.6666, 0.6668, 0.0552], ["Si", 0.8334, 0.0008, 0.055], ["Si", 0.6666, 0.1667, 0.0549], ["Si", 0.8329, 0.5002, 0.0552], ["Si", 0.0001, 0.834, 0.0551], ["Si", 0.9997, 0.3334, 0.0551], ["C", 0.1667, 0.5, 0.069], ["C", 0.3333, 0.8333, 0.069], ["C", 0.1667, 1.0, 0.069], ["C", 0.3333, 0.3333, 0.069], ["C", 0.5, 0.6667, 0.069], ["C", 0.5, 0.1667, 0.069], ["C", 0.6667, 0.5, 0.069], ["C", 0.8333, 0.8333, 0.069], ["C", 0.6667, 1.0, 0.069], ["C", 0.8333, 0.3333, 0.069], ["C", 0.0, 0.6667, 0.069], ["C", 0.0, 0.1667, 0.069], ["Si", 0.1667, 0.5, 0.1105], ["Si", 0.3333, 0.8333, 0.1105], ["Si", 0.1667, 1.0, 0.1105], ["Si", 0.3333, 0.3333, 0.1105], ["Si", 0.5, 0.6667, 0.1105], ["Si", 0.5, 0.1667, 0.1105], ["Si", 0.6667, 0.5, 0.1105], ["Si", 0.8333, 0.8333, 0.1105], ["Si", 0.6667, 1.0, 0.1105], ["Si", 0.8333, 0.3333, 0.1105], ["Si", 0.0, 0.6667, 0.1105], ["Si", 0.0, 0.1667, 0.1105], ["C", 0.1667, 0.6667, 0.1244], ["C", 0.3333, 0.0, 0.1244], ["C", 0.1667, 0.1667, 0.1244], ["C", 0.3333, 0.5, 0.1244], ["C", 0.5, 0.8333, 0.1244], ["C", 0.5, 0.3333, 0.1244], ["C", 0.6667, 0.6667, 0.1244], ["C", 0.8333, 0.0, 0.1244], ["C", 0.6667, 0.1667, 0.1244], ["C", 0.8333, 0.5, 0.1244], ["C", 0.0, 0.8333, 0.1244], ["C", 0.0, 0.3333, 0.1244], ["Si", 0.1667, 0.6667, 0.1658], ["Si", 0.3333, 0.0, 0.1658], ["Si", 0.1667, 0.1667, 0.1658], ["Si", 0.3333, 0.5, 0.1658], ["Si", 0.5, 0.8333, 0.1658], ["Si", 0.5, 0.3333, 0.1658], ["Si", 0.6667, 0.6667, 0.1658], ["Si", 0.8333, 0.0, 0.1658], ["Si", 0.6667, 0.1667, 0.1658], ["Si", 0.8333, 0.5, 0.1658], ["Si", 0.0, 0.8333, 0.1658], ["Si", 0.0, 0.3333, 0.1658], ["C", 1.0, 0.5, 0.1795], ["C", 0.1667, 0.8333, 0.1795], ["C", 0.0, 0.0, 0.1795], ["C", 0.1667, 0.3333, 0.1795], ["C", 0.3333, 0.6667, 0.1795], ["C", 0.3333, 0.1667, 0.1795], ["C", 0.5, 0.5, 0.1795], ["C", 0.6667, 0.8333, 0.1795], ["C", 0.5, 1.0, 0.1795], ["C", 0.6667, 0.3333, 0.1795], ["C", 0.8333, 0.6667, 0.1795], ["C", 0.8333, 0.1667, 0.1795], ["Si", 1.0, 0.5, 0.221], ["Si", 0.1667, 0.8333, 0.221], ["Si", 0.0, 0.0, 0.221], ["Si", 0.1667, 0.3333, 0.221], ["Si", 0.3333, 0.6667, 0.221], ["Si", 0.3333, 0.1667, 0.221], ["Si", 0.5, 0.5, 0.221], ["Si", 0.6667, 0.8333, 0.221], ["Si", 0.5, 1.0, 0.221], ["Si", 0.6667, 0.3333, 0.221], ["Si", 0.8333, 0.6667, 0.221], ["Si", 0.8333, 0.1667, 0.221], ["C", 0.1667, 0.6667, 0.2349], ["C", 0.3333, 0.0, 0.2349], ["C", 0.1667, 0.1667, 0.2349], ["C", 0.3333, 0.5, 0.2349], ["C", 0.5, 0.8333, 0.2349], ["C", 0.5, 0.3333, 0.2349], ["C", 0.6667, 0.6667, 0.2349], ["C", 0.8333, 0.0, 0.2349], ["C", 0.6667, 0.1667, 0.2349], ["C", 0.8333, 0.5, 0.2349], ["C", 0.0, 0.8333, 0.2349], ["C", 0.0, 0.3333, 0.2349], ["H", 0.1667, 0.6667, 0.2584], ["H", 0.3333, 0.0, 0.2584], ["H", 0.1667, 0.1667, 0.2584], ["H", 0.3333, 0.5, 0.2584], ["H", 0.5, 0.8333, 0.2584], ["H", 0.5, 0.3333, 0.2584], ["H", 0.6667, 0.6667, 0.2584], ["H", 0.8333, 0.0, 0.2584], ["H", 0.6667, 0.1667, 0.2584], ["H", 0.8333, 0.5, 0.2584], ["H", 0.0, 0.8333, 0.2584], ["H", 0.0, 0.3333, 0.2584], ["Zn", 0.0909, 0.7669, 0.7185], ["Zr", 0.4402, 0.8694, 0.7645], ["O", 0.8325, 0.2942, 0.8559], ["O", 0.9012, 0.1191, 0.7413], ["O", 0.486, 0.497, 0.6364], ["O", 0.9982, 0.0078, 0.9633], ["O", 0.508, 0.5061, 0.9639], ["O", 0.4924, 0.9932, 0.6378], ["O", 0.1552, 0.3274, 0.9636], ["O", 0.4928, 0.9564, 0.8452], ["O", 0.326, 0.1651, 0.9629], ["Zn", 0.4337, 0.9687, 0.8874], ["O", 0.8358, 0.4637, 0.903], ["Zr", 0.9686, 0.401, 0.7798], ["O", 0.0336, 0.884, 0.6939], ["O", 0.6725, 0.8335, 0.964], ["Zr", 0.9894, 0.2579, 0.8398], ["O", 0.8249, 0.1473, 0.6365], ["O", 0.9453, 0.3266, 0.6954], ["O", 0.5021, 0.8467, 0.9026], ["O", 0.04, 0.906, 0.7582], ["O", 0.3274, 0.7517, 0.8004], ["Zn", 0.7672, 0.026, 0.7768], ["O", 0.3814, 0.2518, 0.6879], ["O", 0.9676, 0.6426, 0.852], ["Zr", 0.8048, 0.7194, 0.8521], ["O", 0.0499, 0.3443, 0.8938], ["Zn", 0.5011, 0.8236, 0.9437], ["Zr", 0.5149, 0.1788, 0.6718], ["O", 0.3371, 0.6724, 0.9645], ["Zr", 0.5864, 0.6484, 0.7802], ["Zr", 0.3165, 0.8102, 0.6647], ["Zn", 0.5628, 0.2618, 0.7587], ["O", 0.9908, 0.4818, 0.6396], ["O", 0.7848, 0.9017, 0.6928], ["Zn", 0.716, 0.5026, 0.7236], ["O", 0.2528, 0.8172, 0.7453], ["O", 0.3291, 0.9916, 0.6844], ["Zn", 0.3299, 0.4945, 0.659], ["Zr", 0.1333, 0.6974, 0.8222], ["O", 0.3054, 0.4765, 0.7015], ["O", 0.5061, 0.9954, 0.9636], ["O", 0.9085, 0.5855, 0.7143], ["O", 0.2441, 0.66, 0.8544], ["O", 0.4544, 0.5487, 0.8142], ["O", 0.5906, 0.1673, 0.9031], ["Zn", 0.2222, 0.9574, 0.7746], ["O", 0.7365, 0.727, 0.8998], ["O", 0.0209, 0.0064, 0.6384], ["O", 0.3264, 0.6585, 0.6368], ["O", 0.3782, 0.4338, 0.9067], ["Zr", 0.4538, 0.7587, 0.8364], ["O", 0.1666, 0.3302, 0.6382], ["Zn", 0.3429, 0.3519, 0.9458], ["O", 0.1743, 0.8295, 0.6372], ["Zr", 0.1882, 0.0705, 0.6718], ["Zr", 0.5965, 0.7394, 0.7096], ["O", 0.3394, 0.1535, 0.637], ["O", 0.7715, 0.309, 0.7607], ["Zr", 0.943, 0.9644, 0.7252], ["Zr", 0.8391, 0.835, 0.9368], ["O", 0.6483, 0.1025, 0.6853], ["O", 0.6395, 0.777, 0.8522], ["O", 0.1533, 0.1634, 0.9167], ["Zn", 0.8582, 0.8396, 0.6582], ["O", 0.9942, 0.6054, 0.7864], ["Zr", 0.1961, 0.0026, 0.9297], ["O", 0.1786, 0.8518, 0.9638], ["O", 0.7453, 0.7768, 0.7459], ["O", 0.7589, 0.6753, 0.8053], ["O", 0.8975, 0.1874, 0.801], ["O", 0.4347, 0.0744, 0.7776], ["O", 0.9961, 0.5078, 0.9641], ["O", 0.6145, 0.5696, 0.6946], ["O", 0.175, 0.6646, 0.6932], ["O", 0.0703, 0.4492, 0.8207], ["Zn", 0.4219, 0.062, 0.8227], ["O", 0.8303, 0.6646, 0.6385], ["Zn", 0.829, 0.504, 0.9439], ["Zr", 0.7614, 0.1959, 0.7207], ["O", 0.837, 0.1791, 0.9623], ["Zn", 0.9714, 0.5262, 0.6801], ["Zn", 0.5624, 0.559, 0.8994], ["O", 0.0097, 0.8533, 0.9167], ["Zn", 0.9111, 0.7278, 0.7776], ["O", 0.6806, 0.8286, 0.6369], ["Zn", 0.6878, 0.8956, 0.8877], ["Zn", 0.2295, 0.3079, 0.8834], ["Zn", 0.2538, 0.6045, 0.7259], ["Zn", 0.6672, 0.9759, 0.6583], ["O", 0.1554, 0.2161, 0.8477], ["O", 0.6244, 0.0069, 0.7441], ["O", 0.115, 0.4397, 0.7502], ["Zn", 0.1709, 0.6721, 0.9488], ["O", 0.6735, 0.3362, 0.9638], ["Zr", 0.0367, 0.5373, 0.8836], ["O", 0.101, 0.1456, 0.7027], ["O", 0.8441, 0.018, 0.9135], ["O", 0.65, 0.3332, 0.6398], ["Zr", 0.6759, 0.3178, 0.873], ["Zn", 0.6525, 0.5147, 0.6559], ["Zn", 0.9864, 0.2998, 0.6553], ["O", 0.5504, 0.45, 0.7533], ["O", 0.4534, 0.6893, 0.7461], ["Zn", 0.1037, 0.3155, 0.7168], ["O", 0.9512, 0.9159, 0.8516], ["O", 0.8332, 0.6718, 0.964], ["Zn", 0.4276, 0.3998, 0.7154], ["O", 0.6409, 0.4968, 0.8649], ["O", 0.6009, 0.8444, 0.7936], ["O", 0.5117, 0.2501, 0.8391], ["O", 0.4846, 0.8025, 0.6862], ["O", 0.28, 0.0153, 0.8886], ["Zn", 0.4872, 0.4119, 0.8339], ["Zr", 0.9976, 0.2051, 0.931], ["Zn", 0.6487, 0.166, 0.9431], ["O", 0.1534, 0.6838, 0.9089], ["O", 0.2022, 0.9178, 0.819], ["O", 0.6225, 0.2873, 0.7133], ["Zn", 0.1525, 0.0166, 0.8574]]}, "definitions": "The barrier for holes is the channel's valence edge less the insulator's, and that for electrons is the insulator's conduction edge less the channel's. By our own rule, the glass's valence edge passes over one filled level for every 20 anions, which in oxides usually puts it 0.2 to 0.7 eV under the highest, and with nitrogen can put it further. Its conduction edge passes over up to as many empty levels that are spread over fewer than ten atoms.", "run_times": ["r²SCAN and HSE06 on the channel's crystal (8 atoms): 8 s on 16 vCPUs (Intel Xeon).", "melt, quench and vibrations of the glass with PET-MAD, 6 runs (120 atoms): 1,782 to 2,508 s each on 4 vCPUs (AMD EPYC).", "r²SCAN relaxation of the glass in the DFT code, 6 runs (120 atoms): 256 to 1,045 s each on 16 vCPUs (Intel Xeon).", "levels of the glass in the DFT code, once with HSE06 and twice with dielectric-dependent PBE0, 6 runs (120 atoms): 547 to 1,359 s each on 16 vCPUs (Intel Xeon).", "melt and quench of the insulator on the channel with PET-MAD, 10 runs (288 atoms): 636 to 2,735 s each on 16 vCPUs (AMD EPYC, Intel Xeon).", "r²SCAN relaxation of the stack in the DFT code, 10 runs (384 atoms): 266 to 591 s each on 16 vCPUs (Intel Xeon)."]}